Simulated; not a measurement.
{"material": "amorphous Si₀.₉Nd₀.₁O₁.₉₅ on GaN", "family": "amorphous insulators on GaN and silicon carbide", "design": {"channel": "GaN", "host": "Si", "guest": "Nd", "share": 0.1, "nitrogen": 0}, "what": "one periodic stack of amorphous Si₀.₉Nd₀.₁O₁.₉₅ and GaN(0001), with two interfaces", "formula": "Ga120Nd4H18N120O87Si36", "method": "Quenched from the melt with the learned potential PET-MAD, and partly relaxed in r²SCAN (our DFT code) with the channel's inner planes held. The barriers use this stack's line-up, HSE06 edges for the channel, and dielectric-dependent PBE0 edges for the vibrating glass. The channel is two mirrored halves, whose backs are capped with hydrogen and face each other across a gap.", "check_against_measurements": {"summary": "Barriers for holes were compared with 18 photoemission values from three groups, mostly of simple oxides on GaN. A change of insulator within one group's values was 0.63 eV off, against 1.03 eV for predicting no change, but among the metal oxides alone it was hardly better than predicting no change. Barriers for electrons failed the same check (1.6 eV off, no better than no change), and oxynitrides, the interface's own dipole and the other properties are unchecked.", "properties": {"barrier for holes": {"bar": "missed, with an error in a change of 0.63 eV, where 0.5 was allowed and predicting no change gives 1.03", "least_change_taken_as_resolved": "0.65 eV"}}, "failed": {"barrier for electrons": "an error in a change of 1.63 eV, against a bar of 0.50 and 1.60 for predicting no change"}}, "known_limit": "Against 12 measured cases on GaN and SiC, ten of this method's conduction edges were within about 0.8 eV, as often high as low. MgO's was about 3 eV too low, and that of an oxide of Al and Ti 1.5 eV too high. So a change in the barrier for electrons between insulators was no better than predicting none. Where our DFT code holds a lanthanide's 4f shell in the core, it uses pslibrary's PAW files with an added f projector. That projector was set by agreement with VASP, so a repeat in VASP isn't wholly independent.", "caveats": ["The learned potential treated Nd as La. DFT has Nd with its 4f shell in the core, so the edges leave out any 4f levels.", "By our own rule, a cell is partly crystallised if its cations' strongest Bragg peak is over half a perfect crystal's. Glassy ones have 0.15 to 0.4 of it, and some lie between.", "The hybrid's gaps of these glasses can miss those of real films by about 2 eV either way. Silica's is 9.9 eV against a measured 8.9 (Afanas'ev and Stesmans, 2000), and MgO's barriers on GaN are 2.3 eV for holes and 0.1 for electrons, against a measured 1.2 and 2.8 (Supardan and colleagues, 2019)."], "against_photoemission": "This very pair wasn't compared. In the check's SiO₂ on GaN, the barrier for holes is within 0.1 eV of the median of 2 series of measurements (whose values span 1.2 eV). This design may miss by another amount.", "quench_ps": 13.8, "partly_crystallised": false, "strongest_bragg_peak_of_the_cations": 0.29, "barriers_ev": {"electrons": 3.928, "holes": 1.622}, "r2scan_gap_at_one_k_point_ev": 2.156, "largest_force_left_ev_angstrom": 0.138, "structure_from_learned_potential": {"lattice_angstrom": [[9.567, 5.524, 0.0], [-9.567, 5.524, 0.0], [0.0, 0.0, 46.611]], "sites_fractional": [["Ga", 0.0001, 0.4906, 0.6007], ["Ga", 0.1586, 0.82, 0.6023], ["Ga", 0.0048, 0.0062, 0.596], ["Ga", 0.1761, 0.3421, 0.5995], ["Ga", 0.3381, 0.6713, 0.6031], ["Ga", 0.3366, 0.1738, 0.6048], ["Ga", 0.5104, 0.5178, 0.6009], ["Ga", 0.6752, 0.835, 0.6008], ["Ga", 0.5009, 0.0019, 0.6028], ["Ga", 0.6662, 0.3351, 0.6033], ["Ga", 0.8436, 0.6664, 0.6023], ["Ga", 0.8444, 0.1868, 0.6016], ["N", 0.1664, 0.6599, 0.5875], ["N", 0.3299, 0.9983, 0.5912], ["N", 0.1726, 0.1711, 0.5879], ["N", 0.3408, 0.5093, 0.5874], ["N", 0.5085, 0.8393, 0.5895], ["N", 0.5019, 0.3415, 0.5896], ["N", 0.6811, 0.6764, 0.5857], ["N", 0.8373, 0.0111, 0.5895], ["N", 0.6677, 0.167, 0.589], ["N", 0.836, 0.4957, 0.5889], ["N", 0.0017, 0.8382, 0.5872], ["N", 0.0095, 0.3358, 0.5844], ["Ga", 0.1666, 0.665, 0.5461], ["Ga", 0.3324, 0.9998, 0.5474], ["Ga", 0.169, 0.1686, 0.5455], ["Ga", 0.3347, 0.5021, 0.546], ["Ga", 0.5008, 0.8338, 0.5467], ["Ga", 0.5004, 0.3348, 0.5471], ["Ga", 0.6684, 0.6677, 0.5453], ["Ga", 0.8325, 0.0015, 0.5459], ["Ga", 0.6667, 0.1666, 0.5466], ["Ga", 0.8335, 0.4991, 0.5465], ["Ga", 0.9995, 0.8322, 0.5454], ["Ga", 0.001, 0.334, 0.5443], ["N", 0.0, 0.5, 0.5325], ["N", 0.1667, 0.8333, 0.5325], ["N", 0.0, 0.0, 0.5325], ["N", 0.1667, 0.3333, 0.5325], ["N", 0.3333, 0.6667, 0.5325], ["N", 0.3333, 0.1667, 0.5325], ["N", 0.5, 0.5, 0.5325], ["N", 0.6667, 0.8333, 0.5325], ["N", 0.5, 0.0, 0.5325], ["N", 0.6667, 0.3333, 0.5325], ["N", 0.8333, 0.6667, 0.5325], ["N", 0.8333, 0.1667, 0.5325], ["Ga", 0.0, 0.5, 0.4905], ["Ga", 0.1667, 0.8333, 0.4905], ["Ga", 0.0, 0.0, 0.4905], ["Ga", 0.1667, 0.3333, 0.4905], ["Ga", 0.3333, 0.6667, 0.4905], ["Ga", 0.3333, 0.1667, 0.4905], ["Ga", 0.5, 0.5, 0.4905], ["Ga", 0.6667, 0.8333, 0.4905], ["Ga", 0.5, 0.0, 0.4905], ["Ga", 0.6667, 0.3333, 0.4905], ["Ga", 0.8333, 0.6667, 0.4905], ["Ga", 0.8333, 0.1667, 0.4905], ["N", 0.1667, 0.6667, 0.4768], ["N", 0.3333, 1.0, 0.4768], ["N", 0.1667, 0.1667, 0.4768], ["N", 0.3333, 0.5, 0.4768], ["N", 0.5, 0.8333, 0.4768], ["N", 0.5, 0.3333, 0.4768], ["N", 0.6667, 0.6667, 0.4768], ["N", 0.8333, 1.0, 0.4768], ["N", 0.6667, 0.1667, 0.4768], ["N", 0.8333, 0.5, 0.4768], ["N", 0.0, 0.8333, 0.4768], ["N", 1.0, 0.3333, 0.4768], ["Ga", 0.1667, 0.6667, 0.4348], ["Ga", 0.3333, 1.0, 0.4348], ["Ga", 0.1667, 0.1667, 0.4348], ["Ga", 0.3333, 0.5, 0.4348], ["Ga", 0.5, 0.8333, 0.4348], ["Ga", 0.5, 0.3333, 0.4348], ["Ga", 0.6667, 0.6667, 0.4348], ["Ga", 0.8333, 1.0, 0.4348], ["Ga", 0.6667, 0.1667, 0.4348], ["Ga", 0.8333, 0.5, 0.4348], ["Ga", 0.0, 0.8333, 0.4348], ["Ga", 1.0, 0.3333, 0.4348], ["N", 0.0, 0.5, 0.4211], ["N", 0.1667, 0.8333, 0.4211], ["N", 0.0, 0.0, 0.4211], ["N", 0.1667, 0.3333, 0.4211], ["N", 0.3333, 0.6667, 0.4211], ["N", 0.3333, 0.1667, 0.4211], ["N", 0.5, 0.5, 0.4211], ["N", 0.6667, 0.8333, 0.4211], ["N", 0.5, 0.0, 0.4211], ["N", 0.6667, 0.3333, 0.4211], ["N", 0.8333, 0.6667, 0.4211], ["N", 0.8333, 0.1667, 0.4211], ["Ga", 0.0, 0.5, 0.3791], ["Ga", 0.1667, 0.8333, 0.3791], ["Ga", 0.0, 0.0, 0.3791], ["Ga", 0.1667, 0.3333, 0.3791], ["Ga", 0.3333, 0.6667, 0.3791], ["Ga", 0.3333, 0.1667, 0.3791], ["Ga", 0.5, 0.5, 0.3791], ["Ga", 0.6667, 0.8333, 0.3791], ["Ga", 0.5, 0.0, 0.3791], ["Ga", 0.6667, 0.3333, 0.3791], ["Ga", 0.8333, 0.6667, 0.3791], ["Ga", 0.8333, 0.1667, 0.3791], ["N", 0.1667, 0.6667, 0.3653], ["N", 0.3333, 1.0, 0.3653], ["N", 0.1667, 0.1667, 0.3653], ["N", 0.3333, 0.5, 0.3653], ["N", 0.5, 0.8333, 0.3653], ["N", 0.5, 0.3333, 0.3653], ["N", 0.6667, 0.6667, 0.3653], ["N", 0.8333, 1.0, 0.3653], ["N", 0.6667, 0.1667, 0.3653], ["N", 0.8333, 0.5, 0.3653], ["N", 0.0, 0.8333, 0.3653], ["N", 1.0, 0.3333, 0.3653], ["H", 0.3333, 1.0, 0.3435], ["H", 0.1667, 0.1667, 0.3435], ["H", 0.3333, 0.5, 0.3435], ["H", 0.5, 0.8333, 0.3435], ["H", 0.6667, 0.6667, 0.3435], ["H", 0.6667, 0.1667, 0.3435], ["H", 0.8333, 0.5, 0.3435], ["H", 0.0, 0.8333, 0.3435], ["H", 1.0, 0.3333, 0.3435], ["Ga", 0.994, 0.4949, 0.9991], ["Ga", 0.1707, 0.8326, 0.0022], ["Ga", 0.9988, 0.9988, 0.9991], ["Ga", 0.1639, 0.3299, 0.0021], ["Ga", 0.319, 0.6582, 0.0005], ["Ga", 0.3368, 0.1659, 0.0008], ["Ga", 0.5058, 0.5031, 0.9996], ["Ga", 0.6617, 0.8324, 0.9989], ["Ga", 0.4929, 0.9945, 0.0013], ["Ga", 0.6669, 0.331, 0.0019], ["Ga", 0.8299, 0.6746, 0.9991], ["Ga", 0.8324, 0.1635, 0.0007], ["N", 0.1554, 0.6585, 0.0154], ["N", 0.3348, 0.0025, 0.0158], ["N", 0.1691, 0.1641, 0.014], ["N", 0.3348, 0.4978, 0.0127], ["N", 0.4898, 0.8271, 0.0133], ["N", 0.5023, 0.3359, 0.0138], ["N", 0.663, 0.6697, 0.0146], ["N", 0.8293, 0.9948, 0.0139], ["N", 0.664, 0.1622, 0.0138], ["N", 0.8291, 0.5035, 0.0126], ["N", 0.0018, 0.8341, 0.0126], ["N", 0.9975, 0.3324, 0.0146], ["Ga", 0.165, 0.6651, 0.0563], ["Ga", 0.3339, 0.0006, 0.0567], ["Ga", 0.1669, 0.1657, 0.0557], ["Ga", 0.3341, 0.5, 0.0554], ["Ga", 0.4989, 0.8324, 0.0555], ["Ga", 0.5002, 0.334, 0.0558], ["Ga", 0.6662, 0.6673, 0.0558], ["Ga", 0.8328, 0.9988, 0.0555], ["Ga", 0.6666, 0.1658, 0.056], ["Ga", 0.8336, 0.5014, 0.0552], ["Ga", 0.0001, 0.8337, 0.0552], ["Ga", 0.9996, 0.3338, 0.056], ["N", 0.0, 0.5, 0.0695], ["N", 0.1667, 0.8333, 0.0695], ["N", 0.0, 0.0, 0.0695], ["N", 0.1667, 0.3333, 0.0695], ["N", 0.3333, 0.6667, 0.0695], ["N", 0.3333, 0.1667, 0.0695], ["N", 0.5, 0.5, 0.0695], ["N", 0.6667, 0.8333, 0.0695], ["N", 0.5, 0.0, 0.0695], ["N", 0.6667, 0.3333, 0.0695], ["N", 0.8333, 0.6667, 0.0695], ["N", 0.8333, 0.1667, 0.0695], ["Ga", 0.0, 0.5, 0.1114], ["Ga", 0.1667, 0.8333, 0.1114], ["Ga", 0.0, 0.0, 0.1114], ["Ga", 0.1667, 0.3333, 0.1114], ["Ga", 0.3333, 0.6667, 0.1114], ["Ga", 0.3333, 0.1667, 0.1114], ["Ga", 0.5, 0.5, 0.1114], ["Ga", 0.6667, 0.8333, 0.1114], ["Ga", 0.5, 0.0, 0.1114], ["Ga", 0.6667, 0.3333, 0.1114], ["Ga", 0.8333, 0.6667, 0.1114], ["Ga", 0.8333, 0.1667, 0.1114], ["N", 0.1667, 0.6667, 0.1252], ["N", 0.3333, 1.0, 0.1252], ["N", 0.1667, 0.1667, 0.1252], ["N", 0.3333, 0.5, 0.1252], ["N", 0.5, 0.8333, 0.1252], ["N", 0.5, 0.3333, 0.1252], ["N", 0.6667, 0.6667, 0.1252], ["N", 0.8333, 1.0, 0.1252], ["N", 0.6667, 0.1667, 0.1252], ["N", 0.8333, 0.5, 0.1252], ["N", 0.0, 0.8333, 0.1252], ["N", 1.0, 0.3333, 0.1252], ["Ga", 0.1667, 0.6667, 0.1672], ["Ga", 0.3333, 1.0, 0.1672], ["Ga", 0.1667, 0.1667, 0.1672], ["Ga", 0.3333, 0.5, 0.1672], ["Ga", 0.5, 0.8333, 0.1672], ["Ga", 0.5, 0.3333, 0.1672], ["Ga", 0.6667, 0.6667, 0.1672], ["Ga", 0.8333, 1.0, 0.1672], ["Ga", 0.6667, 0.1667, 0.1672], ["Ga", 0.8333, 0.5, 0.1672], ["Ga", 0.0, 0.8333, 0.1672], ["Ga", 1.0, 0.3333, 0.1672], ["N", 0.0, 0.5, 0.1809], ["N", 0.1667, 0.8333, 0.1809], ["N", 0.0, 0.0, 0.1809], ["N", 0.1667, 0.3333, 0.1809], ["N", 0.3333, 0.6667, 0.1809], ["N", 0.3333, 0.1667, 0.1809], ["N", 0.5, 0.5, 0.1809], ["N", 0.6667, 0.8333, 0.1809], ["N", 0.5, 0.0, 0.1809], ["N", 0.6667, 0.3333, 0.1809], ["N", 0.8333, 0.6667, 0.1809], ["N", 0.8333, 0.1667, 0.1809], ["Ga", 0.0, 0.5, 0.2229], ["Ga", 0.1667, 0.8333, 0.2229], ["Ga", 0.0, 0.0, 0.2229], ["Ga", 0.1667, 0.3333, 0.2229], ["Ga", 0.3333, 0.6667, 0.2229], ["Ga", 0.3333, 0.1667, 0.2229], ["Ga", 0.5, 0.5, 0.2229], ["Ga", 0.6667, 0.8333, 0.2229], ["Ga", 0.5, 0.0, 0.2229], ["Ga", 0.6667, 0.3333, 0.2229], ["Ga", 0.8333, 0.6667, 0.2229], ["Ga", 0.8333, 0.1667, 0.2229], ["N", 0.1667, 0.6667, 0.2366], ["N", 0.3333, 1.0, 0.2366], ["N", 0.1667, 0.1667, 0.2366], ["N", 0.3333, 0.5, 0.2366], ["N", 0.5, 0.8333, 0.2366], ["N", 0.5, 0.3333, 0.2366], ["N", 0.6667, 0.6667, 0.2366], ["N", 0.8333, 1.0, 0.2366], ["N", 0.6667, 0.1667, 0.2366], ["N", 0.8333, 0.5, 0.2366], ["N", 0.0, 0.8333, 0.2366], ["N", 1.0, 0.3333, 0.2366], ["H", 0.3333, 1.0, 0.2585], ["H", 0.1667, 0.1667, 0.2585], ["H", 0.3333, 0.5, 0.2585], ["H", 0.5, 0.8333, 0.2585], ["H", 0.6667, 0.6667, 0.2585], ["H", 0.6667, 0.1667, 0.2585], ["H", 0.8333, 0.5, 0.2585], ["H", 0.0, 0.8333, 0.2585], ["H", 1.0, 0.3333, 0.2585], ["Si", 0.6322, 0.2841, 0.785], ["O", 0.422, 0.8257, 0.6906], ["Si", 0.1682, 0.5795, 0.8737], ["O", 0.0202, 0.3133, 0.8159], ["O", 0.3067, 0.2092, 0.7525], ["O", 0.4485, 0.6099, 0.7121], ["Si", 0.357, 0.8516, 0.6616], ["Si", 0.677, 0.5813, 0.8763], ["O", 0.4786, 0.1334, 0.7793], ["O", 0.8577, 0.1652, 0.962], ["O", 0.8155, 0.3108, 0.8492], ["O", 0.484, 0.0041, 0.6459], ["O", 0.0335, 0.6787, 0.7607], ["O", 0.5176, 0.1871, 0.9134], ["O", 0.2925, 0.9853, 0.8916], ["Si", 0.6664, 0.9187, 0.8178], ["O", 0.0311, 0.8005, 0.8815], ["O", 0.5433, 0.901, 0.7958], ["Si", 0.0227, 0.2927, 0.6538], ["O", 0.0179, 0.9538, 0.8401], ["O", 0.6393, 0.6166, 0.909], ["Si", 0.3764, 0.7038, 0.7153], ["O", 0.9592, 0.4099, 0.7317], ["O", 0.5292, 0.6262, 0.6337], ["O", 0.797, 0.7214, 0.9627], ["O", 0.7603, 0.2636, 0.7959], ["O", 0.1818, 0.351, 0.7326], ["Si", 0.8726, 0.999, 0.7299], ["Si", 0.4236, 0.7628, 0.7785], ["Si", 0.5531, 0.901, 0.9394], ["O", 0.8271, 0.3454, 0.9089], ["Nd", 0.6205, 0.1051, 0.7316], ["O", 0.3278, 0.3393, 0.8915], ["O", 0.6244, 0.282, 0.6403], ["Si", 0.6464, 0.9976, 0.8766], ["Si", 0.5351, 0.5365, 0.7011], ["O", 0.1412, 0.7347, 0.9212], ["O", 0.1708, 0.3713, 0.6376], ["Si", 0.9019, 0.9663, 0.6635], ["O", 0.1432, 0.3046, 0.9629], ["O", 0.9497, 0.4649, 0.9606], ["O", 0.971, 0.6923, 0.6903], ["Si", 0.9401, 0.8618, 0.8681], ["Si", 0.8507, 0.2455, 0.821], ["O", 0.2889, 0.3369, 0.8336], ["O", 0.7596, 0.8542, 0.6434], ["O", 0.6738, 0.3236, 0.7515], ["O", 0.5348, 0.501, 0.8576], ["O", 0.7629, 0.6128, 0.6374], ["O", 0.4596, 0.1746, 0.685], ["O", 0.2281, 0.0887, 0.8024], ["O", 0.4499, 0.4115, 0.6779], ["O", 0.7437, 0.4801, 0.8758], ["Si", 0.518, 0.165, 0.9471], ["O", 0.6342, 0.9481, 0.9096], ["O", 0.7569, 0.6389, 0.7746], ["O", 0.3973, 0.797, 0.9284], ["O", 0.394, 0.168, 0.9633], ["Si", 0.3624, 0.2423, 0.6749], ["O", 0.0472, 0.3438, 0.6861], ["O", 0.972, 0.9096, 0.7854], ["Nd", 0.316, 0.455, 0.9284], ["O", 0.9079, 0.3146, 0.6347], ["Si", 0.9564, 0.1287, 0.8866], ["Si", 0.1462, 0.347, 0.8391], ["O", 0.0163, 0.2024, 0.9171], ["O", 0.2713, 0.7341, 0.7866], ["O", 0.2091, 0.5379, 0.9033], ["Si", 0.3162, 0.093, 0.774], ["O", 0.5354, 0.0274, 0.9572], ["O", 0.4359, 0.6287, 0.7835], ["O", 0.4318, 0.2198, 0.8606], ["O", 0.246, 0.9371, 0.7608], ["O", 0.5906, 0.3753, 0.8041], ["O", 0.7229, 0.8213, 0.8047], ["O", 0.7891, 0.8523, 0.7469], ["O", 0.7859, 0.7309, 0.8621], ["O", 0.0392, 0.075, 0.7362], ["O", 0.767, 0.516, 0.9342], ["O", 0.0673, 0.2321, 0.8638], ["O", 0.0438, 0.7179, 0.633], ["Si", 0.1891, 0.2078, 0.7296], ["O", 0.2115, 0.5922, 0.7144], ["Si", 0.0558, 0.79, 0.6647], ["O", 0.1228, 0.8213, 0.8103], ["O", 0.8099, 0.1131, 0.877], ["Si", 0.8181, 0.4067, 0.94], ["Si", 0.0846, 0.9442, 0.8104], ["O", 0.2287, 0.8769, 0.669], ["Si", 0.4439, 0.1142, 0.8828], ["O", 0.8532, 0.9613, 0.6956], ["Nd", 0.5123, 0.4826, 0.7745], ["Si", 0.6755, 0.6786, 0.6505], ["Si", 0.6869, 0.5998, 0.9418], ["Si", 0.8446, 0.4137, 0.8764], ["O", 0.668, 0.662, 0.6844], ["O", 0.2061, 0.5086, 0.8476], ["O", 0.2334, 0.1881, 0.6975], ["O", 0.2564, 0.8468, 0.9681], ["Si", 0.3934, 0.3465, 0.8606], ["O", 0.6799, 0.1506, 0.6848], ["O", 0.2473, 0.6066, 0.963], ["O", 0.7911, 0.0787, 0.8197], ["O", 0.4425, 0.8063, 0.7435], ["O", 0.9341, 0.9733, 0.8893], ["O", 0.616, 0.8368, 0.9611], ["Si", 0.1623, 0.7851, 0.7786], ["Nd", 0.8589, 0.554, 0.7315], ["Si", 0.1792, 0.8199, 0.8908], ["O", 0.0039, 0.5322, 0.8728], ["O", 0.5357, 0.5125, 0.9592], ["Si", 0.0941, 0.4231, 0.7175], ["O", 0.9586, 0.1199, 0.6494], ["O", 0.8058, 0.0917, 0.7383], ["Si", 0.9974, 0.1672, 0.9509], ["O", 0.242, 0.7485, 0.8696], ["O", 0.0135, 0.9148, 0.6577], ["O", 0.6149, 0.8825, 0.8514], ["O", 0.3114, 0.1916, 0.6427], ["O", 0.6728, 0.2913, 0.9597], ["Si", 0.5745, 0.1644, 0.6642], ["O", 0.5453, 0.0612, 0.8697], ["Si", 0.2483, 0.7351, 0.9449], ["O", 0.0034, 0.0307, 0.9607], ["O", 0.5892, 0.4872, 0.7274], ["O", 0.3214, 0.7347, 0.6382], ["Si", 0.8097, 0.8002, 0.7785]]}, "structure_after_r2scan": {"lattice_angstrom": [[9.567, 5.524, 0.0], [-9.567, 5.524, 0.0], [0.0, 0.0, 46.611]], "sites_fractional": [["Ga", 0.0061, 0.5133, 0.5999], ["Ga", 0.1557, 0.8195, 0.6024], ["Ga", 0.0037, 0.0122, 0.6007], ["Ga", 0.1698, 0.3421, 0.6006], ["Ga", 0.3383, 0.6696, 0.6018], ["Ga", 0.334, 0.1731, 0.6047], ["Ga", 0.5044, 0.5118, 0.6006], ["Ga", 0.6756, 0.8356, 0.6003], ["Ga", 0.4983, 0.9994, 0.604], ["Ga", 0.6626, 0.3291, 0.6044], ["Ga", 0.8343, 0.6618, 0.6022], ["Ga", 0.8367, 0.1801, 0.6017], ["N", 0.1731, 0.6696, 0.5856], ["N", 0.3282, 0.9976, 0.5917], ["N", 0.1698, 0.1726, 0.5881], ["N", 0.3352, 0.5048, 0.5871], ["N", 0.508, 0.8388, 0.5895], ["N", 0.501, 0.3389, 0.5897], ["N", 0.6751, 0.6735, 0.5856], ["N", 0.8366, 0.0098, 0.5887], ["N", 0.6629, 0.1635, 0.5885], ["N", 0.8307, 0.4938, 0.5886], ["N", 0.9977, 0.8395, 0.5894], ["N", 0.0031, 0.344, 0.5869], ["Ga", 0.1674, 0.6665, 0.545], ["Ga", 0.3326, 0.9997, 0.5478], ["Ga", 0.1677, 0.1677, 0.5463], ["Ga", 0.3335, 0.5009, 0.5459], ["Ga", 0.5011, 0.8344, 0.5468], ["Ga", 0.5005, 0.3343, 0.5473], ["Ga", 0.6677, 0.6674, 0.5452], ["Ga", 0.8336, 0.0015, 0.5462], ["Ga", 0.666, 0.1661, 0.5468], ["Ga", 0.8322, 0.4982, 0.5465], ["Ga", 0.9992, 0.8338, 0.5467], ["Ga", 0.0006, 0.335, 0.5458], ["N", 0.0, 0.5, 0.5325], ["N", 0.1667, 0.8333, 0.5325], ["N", 0.0, 0.0, 0.5325], ["N", 0.1667, 0.3333, 0.5325], ["N", 0.3333, 0.6667, 0.5325], ["N", 0.3333, 0.1667, 0.5325], ["N", 0.5, 0.5, 0.5325], ["N", 0.6667, 0.8333, 0.5325], ["N", 0.5, 0.0, 0.5325], ["N", 0.6667, 0.3333, 0.5325], ["N", 0.8333, 0.6667, 0.5325], ["N", 0.8333, 0.1667, 0.5325], ["Ga", 0.0, 0.5, 0.4905], ["Ga", 0.1667, 0.8333, 0.4905], ["Ga", 0.0, 0.0, 0.4905], ["Ga", 0.1667, 0.3333, 0.4905], ["Ga", 0.3333, 0.6667, 0.4905], ["Ga", 0.3333, 0.1667, 0.4905], ["Ga", 0.5, 0.5, 0.4905], ["Ga", 0.6667, 0.8333, 0.4905], ["Ga", 0.5, 0.0, 0.4905], ["Ga", 0.6667, 0.3333, 0.4905], ["Ga", 0.8333, 0.6667, 0.4905], ["Ga", 0.8333, 0.1667, 0.4905], ["N", 0.1667, 0.6667, 0.4768], ["N", 0.3333, 1.0, 0.4768], ["N", 0.1667, 0.1667, 0.4768], ["N", 0.3333, 0.5, 0.4768], ["N", 0.5, 0.8333, 0.4768], ["N", 0.5, 0.3333, 0.4768], ["N", 0.6667, 0.6667, 0.4768], ["N", 0.8333, 1.0, 0.4768], ["N", 0.6667, 0.1667, 0.4768], ["N", 0.8333, 0.5, 0.4768], ["N", 0.0, 0.8333, 0.4768], ["N", 1.0, 0.3333, 0.4768], ["Ga", 0.1667, 0.6667, 0.4348], ["Ga", 0.3333, 1.0, 0.4348], ["Ga", 0.1667, 0.1667, 0.4348], ["Ga", 0.3333, 0.5, 0.4348], ["Ga", 0.5, 0.8333, 0.4348], ["Ga", 0.5, 0.3333, 0.4348], ["Ga", 0.6667, 0.6667, 0.4348], ["Ga", 0.8333, 1.0, 0.4348], ["Ga", 0.6667, 0.1667, 0.4348], ["Ga", 0.8333, 0.5, 0.4348], ["Ga", 0.0, 0.8333, 0.4348], ["Ga", 1.0, 0.3333, 0.4348], ["N", 0.0, 0.5, 0.4211], ["N", 0.1667, 0.8333, 0.4211], ["N", 0.0, 0.0, 0.4211], ["N", 0.1667, 0.3333, 0.4211], ["N", 0.3333, 0.6667, 0.4211], ["N", 0.3333, 0.1667, 0.4211], ["N", 0.5, 0.5, 0.4211], ["N", 0.6667, 0.8333, 0.4211], ["N", 0.5, 0.0, 0.4211], ["N", 0.6667, 0.3333, 0.4211], ["N", 0.8333, 0.6667, 0.4211], ["N", 0.8333, 0.1667, 0.4211], ["Ga", 0.0, 0.5, 0.3791], ["Ga", 0.1667, 0.8333, 0.3791], ["Ga", 0.0, 0.0, 0.3791], ["Ga", 0.1667, 0.3333, 0.3791], ["Ga", 0.3333, 0.6667, 0.3791], ["Ga", 0.3333, 0.1667, 0.3791], ["Ga", 0.5, 0.5, 0.3791], ["Ga", 0.6667, 0.8333, 0.3791], ["Ga", 0.5, 0.0, 0.3791], ["Ga", 0.6667, 0.3333, 0.3791], ["Ga", 0.8333, 0.6667, 0.3791], ["Ga", 0.8333, 0.1667, 0.3791], ["N", 0.1667, 0.6667, 0.3653], ["N", 0.3333, 1.0, 0.3653], ["N", 0.1667, 0.1667, 0.3653], ["N", 0.3333, 0.5, 0.3653], ["N", 0.5, 0.8333, 0.3653], ["N", 0.5, 0.3333, 0.3653], ["N", 0.6667, 0.6667, 0.3653], ["N", 0.8333, 1.0, 0.3653], ["N", 0.6667, 0.1667, 0.3653], ["N", 0.8333, 0.5, 0.3653], ["N", 0.0, 0.8333, 0.3653], ["N", 1.0, 0.3333, 0.3653], ["H", 0.3333, 1.0, 0.3435], ["H", 0.1667, 0.1667, 0.3435], ["H", 0.3333, 0.5, 0.3435], ["H", 0.5, 0.8333, 0.3435], ["H", 0.6667, 0.6667, 0.3435], ["H", 0.6667, 0.1667, 0.3435], ["H", 0.8333, 0.5, 0.3435], ["H", 0.0, 0.8333, 0.3435], ["H", 1.0, 0.3333, 0.3435], ["Ga", 0.994, 0.4926, 0.9988], ["Ga", 0.1712, 0.8296, 0.0014], ["Ga", 0.9994, 0.997, 0.9993], ["Ga", 0.1646, 0.3284, 0.0016], ["Ga", 0.3211, 0.6565, 0.9999], ["Ga", 0.3376, 0.1635, 0.0005], ["Ga", 0.5067, 0.5014, 0.999], ["Ga", 0.6617, 0.8304, 0.9989], ["Ga", 0.4943, 0.9925, 0.001], ["Ga", 0.6671, 0.3286, 0.0015], ["Ga", 0.8303, 0.6724, 0.9987], ["Ga", 0.8333, 0.1616, 0.0005], ["N", 0.1567, 0.6559, 0.0149], ["N", 0.3349, 0.9993, 0.0154], ["N", 0.1703, 0.1629, 0.0139], ["N", 0.3357, 0.4959, 0.0125], ["N", 0.4906, 0.8257, 0.0134], ["N", 0.5031, 0.3342, 0.0135], ["N", 0.6637, 0.6678, 0.0143], ["N", 0.8297, 0.9929, 0.014], ["N", 0.6649, 0.1607, 0.0138], ["N", 0.8293, 0.5013, 0.0124], ["N", 0.0026, 0.8318, 0.0124], ["N", 0.9984, 0.3307, 0.0145], ["Ga", 0.1651, 0.6648, 0.0559], ["Ga", 0.3338, 0.0002, 0.0564], ["Ga", 0.1672, 0.1657, 0.0556], ["Ga", 0.3343, 0.4998, 0.0551], ["Ga", 0.4988, 0.8322, 0.0554], ["Ga", 0.5003, 0.334, 0.0556], ["Ga", 0.6661, 0.6671, 0.0556], ["Ga", 0.8326, 0.9986, 0.0554], ["Ga", 0.6667, 0.1656, 0.0558], ["Ga", 0.8335, 0.5012, 0.055], ["Ga", 0.0003, 0.8333, 0.055], ["Ga", 0.9998, 0.3337, 0.0558], ["N", 0.0, 0.5, 0.0695], ["N", 0.1667, 0.8333, 0.0695], ["N", 0.0, 0.0, 0.0695], ["N", 0.1667, 0.3333, 0.0695], ["N", 0.3333, 0.6667, 0.0695], ["N", 0.3333, 0.1667, 0.0695], ["N", 0.5, 0.5, 0.0695], ["N", 0.6667, 0.8333, 0.0695], ["N", 0.5, 0.0, 0.0695], ["N", 0.6667, 0.3333, 0.0695], ["N", 0.8333, 0.6667, 0.0695], ["N", 0.8333, 0.1667, 0.0695], ["Ga", 0.0, 0.5, 0.1114], ["Ga", 0.1667, 0.8333, 0.1114], ["Ga", 0.0, 0.0, 0.1114], ["Ga", 0.1667, 0.3333, 0.1114], ["Ga", 0.3333, 0.6667, 0.1114], ["Ga", 0.3333, 0.1667, 0.1114], ["Ga", 0.5, 0.5, 0.1114], ["Ga", 0.6667, 0.8333, 0.1114], ["Ga", 0.5, 0.0, 0.1114], ["Ga", 0.6667, 0.3333, 0.1114], ["Ga", 0.8333, 0.6667, 0.1114], ["Ga", 0.8333, 0.1667, 0.1114], ["N", 0.1667, 0.6667, 0.1252], ["N", 0.3333, 1.0, 0.1252], ["N", 0.1667, 0.1667, 0.1252], ["N", 0.3333, 0.5, 0.1252], ["N", 0.5, 0.8333, 0.1252], ["N", 0.5, 0.3333, 0.1252], ["N", 0.6667, 0.6667, 0.1252], ["N", 0.8333, 1.0, 0.1252], ["N", 0.6667, 0.1667, 0.1252], ["N", 0.8333, 0.5, 0.1252], ["N", 0.0, 0.8333, 0.1252], ["N", 1.0, 0.3333, 0.1252], ["Ga", 0.1667, 0.6667, 0.1672], ["Ga", 0.3333, 1.0, 0.1672], ["Ga", 0.1667, 0.1667, 0.1672], ["Ga", 0.3333, 0.5, 0.1672], ["Ga", 0.5, 0.8333, 0.1672], ["Ga", 0.5, 0.3333, 0.1672], ["Ga", 0.6667, 0.6667, 0.1672], ["Ga", 0.8333, 1.0, 0.1672], ["Ga", 0.6667, 0.1667, 0.1672], ["Ga", 0.8333, 0.5, 0.1672], ["Ga", 0.0, 0.8333, 0.1672], ["Ga", 1.0, 0.3333, 0.1672], ["N", 0.0, 0.5, 0.1809], ["N", 0.1667, 0.8333, 0.1809], ["N", 0.0, 0.0, 0.1809], ["N", 0.1667, 0.3333, 0.1809], ["N", 0.3333, 0.6667, 0.1809], ["N", 0.3333, 0.1667, 0.1809], ["N", 0.5, 0.5, 0.1809], ["N", 0.6667, 0.8333, 0.1809], ["N", 0.5, 0.0, 0.1809], ["N", 0.6667, 0.3333, 0.1809], ["N", 0.8333, 0.6667, 0.1809], ["N", 0.8333, 0.1667, 0.1809], ["Ga", 0.0, 0.5, 0.2229], ["Ga", 0.1667, 0.8333, 0.2229], ["Ga", 0.0, 0.0, 0.2229], ["Ga", 0.1667, 0.3333, 0.2229], ["Ga", 0.3333, 0.6667, 0.2229], ["Ga", 0.3333, 0.1667, 0.2229], ["Ga", 0.5, 0.5, 0.2229], ["Ga", 0.6667, 0.8333, 0.2229], ["Ga", 0.5, 0.0, 0.2229], ["Ga", 0.6667, 0.3333, 0.2229], ["Ga", 0.8333, 0.6667, 0.2229], ["Ga", 0.8333, 0.1667, 0.2229], ["N", 0.1667, 0.6667, 0.2366], ["N", 0.3333, 1.0, 0.2366], ["N", 0.1667, 0.1667, 0.2366], ["N", 0.3333, 0.5, 0.2366], ["N", 0.5, 0.8333, 0.2366], ["N", 0.5, 0.3333, 0.2366], ["N", 0.6667, 0.6667, 0.2366], ["N", 0.8333, 1.0, 0.2366], ["N", 0.6667, 0.1667, 0.2366], ["N", 0.8333, 0.5, 0.2366], ["N", 0.0, 0.8333, 0.2366], ["N", 1.0, 0.3333, 0.2366], ["H", 0.3333, 1.0, 0.2585], ["H", 0.1667, 0.1667, 0.2585], ["H", 0.3333, 0.5, 0.2585], ["H", 0.5, 0.8333, 0.2585], ["H", 0.6667, 0.6667, 0.2585], ["H", 0.6667, 0.1667, 0.2585], ["H", 0.8333, 0.5, 0.2585], ["H", 0.0, 0.8333, 0.2585], ["H", 1.0, 0.3333, 0.2585], ["Si", 0.6343, 0.2743, 0.7872], ["O", 0.3986, 0.7791, 0.6911], ["Si", 0.1777, 0.5686, 0.8728], ["O", 0.0211, 0.2948, 0.8161], ["O", 0.3103, 0.1865, 0.7521], ["O", 0.4244, 0.5632, 0.7114], ["Si", 0.3477, 0.8203, 0.6623], ["Si", 0.6825, 0.5728, 0.8755], ["O", 0.492, 0.123, 0.7781], ["O", 0.8597, 0.1619, 0.9619], ["O", 0.816, 0.2983, 0.8487], ["O", 0.4758, 0.9767, 0.6475], ["O", 0.0504, 0.6575, 0.7597], ["O", 0.519, 0.1742, 0.9131], ["O", 0.2942, 0.972, 0.8909], ["Si", 0.6648, 0.9007, 0.8169], ["O", 0.033, 0.7857, 0.88], ["O", 0.5393, 0.8722, 0.7949], ["Si", 0.0107, 0.2441, 0.6544], ["O", 0.0244, 0.9447, 0.8393], ["O", 0.644, 0.6099, 0.9081], ["Si", 0.3518, 0.6573, 0.7158], ["O", 0.9305, 0.3655, 0.7291], ["O", 0.5164, 0.6095, 0.634], ["O", 0.7968, 0.7134, 0.9621], ["O", 0.767, 0.2535, 0.795], ["O", 0.1519, 0.3049, 0.7359], ["Si", 0.8867, 0.9705, 0.7289], ["Si", 0.4152, 0.7269, 0.7799], ["Si", 0.5567, 0.8967, 0.9389], ["O", 0.8264, 0.3347, 0.9088], ["Nd", 0.713, 0.1645, 0.7337], ["O", 0.3357, 0.3265, 0.892], ["O", 0.6141, 0.2507, 0.64], ["Si", 0.6495, 0.9826, 0.8759], ["Si", 0.5406, 0.5258, 0.7011], ["O", 0.1425, 0.7216, 0.92], ["O", 0.1538, 0.3529, 0.6389], ["Si", 0.9001, 0.9313, 0.663], ["O", 0.145, 0.3007, 0.9624], ["O", 0.9517, 0.4605, 0.9603], ["O", 0.9584, 0.6361, 0.6889], ["Si", 0.9453, 0.8517, 0.8672], ["Si", 0.8523, 0.2306, 0.821], ["O", 0.2913, 0.3194, 0.8341], ["O", 0.7565, 0.8377, 0.642], ["O", 0.6834, 0.3418, 0.7553], ["O", 0.5388, 0.4888, 0.8576], ["O", 0.7485, 0.5937, 0.6369], ["O", 0.4471, 0.1488, 0.6842], ["O", 0.241, 0.0702, 0.8025], ["O", 0.4775, 0.4014, 0.6771], ["O", 0.7544, 0.476, 0.8752], ["Si", 0.5208, 0.1586, 0.9469], ["O", 0.6414, 0.9385, 0.9094], ["O", 0.7757, 0.6279, 0.7773], ["O", 0.4009, 0.8019, 0.9272], ["O", 0.3983, 0.1638, 0.9634], ["Si", 0.369, 0.2343, 0.6744], ["O", 0.0255, 0.2795, 0.6878], ["O", 0.9816, 0.9069, 0.7846], ["Nd", 0.3168, 0.44, 0.9281], ["O", 0.873, 0.2317, 0.6394], ["Si", 0.9598, 0.1166, 0.8862], ["Si", 0.1508, 0.3333, 0.8388], ["O", 0.015, 0.1919, 0.9168], ["O", 0.2699, 0.7077, 0.7915], ["O", 0.2293, 0.537, 0.9021], ["Si", 0.3269, 0.0738, 0.7737], ["O", 0.5397, 0.0227, 0.9575], ["O", 0.4359, 0.5979, 0.7862], ["O", 0.4375, 0.2076, 0.8605], ["O", 0.2567, 0.9148, 0.7625], ["O", 0.5838, 0.3545, 0.8073], ["O", 0.7302, 0.8112, 0.8033], ["O", 0.8006, 0.8195, 0.7446], ["O", 0.7891, 0.723, 0.8612], ["O", 0.0536, 0.0295, 0.7315], ["O", 0.7667, 0.5074, 0.9339], ["O", 0.073, 0.2242, 0.8645], ["O", 0.0359, 0.6806, 0.6309], ["Si", 0.1902, 0.1819, 0.7298], ["O", 0.1863, 0.5413, 0.7133], ["Si", 0.0428, 0.7414, 0.6644], ["O", 0.1135, 0.7984, 0.81], ["O", 0.8134, 0.0986, 0.8757], ["Si", 0.8196, 0.3994, 0.9396], ["Si", 0.0913, 0.9317, 0.8098], ["O", 0.2142, 0.8399, 0.6685], ["Si", 0.4465, 0.1, 0.8824], ["O", 0.854, 0.9481, 0.6941], ["Nd", 0.5367, 0.4765, 0.775], ["Si", 0.6629, 0.6623, 0.65], ["Si", 0.6874, 0.5924, 0.941], ["Si", 0.8494, 0.4029, 0.876], ["O", 0.6599, 0.6624, 0.684], ["O", 0.2118, 0.4962, 0.8464], ["O", 0.2461, 0.1984, 0.6972], ["O", 0.2538, 0.8389, 0.9673], ["Si", 0.3982, 0.3335, 0.8608], ["O", 0.672, 0.1309, 0.6869], ["O", 0.2586, 0.6054, 0.962], ["O", 0.7845, 0.0631, 0.8189], ["O", 0.4102, 0.748, 0.7448], ["O", 0.9425, 0.9633, 0.889], ["O", 0.6136, 0.8286, 0.9611], ["Si", 0.1691, 0.7634, 0.7801], ["Nd", 0.8628, 0.5513, 0.7343], ["Si", 0.1814, 0.8065, 0.8895], ["O", 0.0115, 0.5132, 0.8734], ["O", 0.5344, 0.5071, 0.9584], ["Si", 0.0723, 0.3744, 0.7175], ["O", 0.9883, 0.0805, 0.6459], ["O", 0.84, 0.0708, 0.7425], ["Si", 0.9983, 0.1622, 0.9507], ["O", 0.2446, 0.7365, 0.8681], ["O", 0.9932, 0.8589, 0.6593], ["O", 0.6166, 0.8661, 0.8509], ["O", 0.3095, 0.1881, 0.6425], ["O", 0.6748, 0.2859, 0.9596], ["Si", 0.5659, 0.1381, 0.6655], ["O", 0.5481, 0.0465, 0.8696], ["Si", 0.2522, 0.7301, 0.9438], ["O", 0.0041, 0.0263, 0.961], ["O", 0.6105, 0.4962, 0.7275], ["O", 0.313, 0.7084, 0.6379], ["Si", 0.8211, 0.7893, 0.7784]]}, "definitions": "The barrier for holes is the channel's valence edge less the insulator's, and that for electrons is the insulator's conduction edge less the channel's. By our own rule, the glass's valence edge passes over one filled level for every 20 anions, which in oxides usually puts it 0.2 to 0.7 eV under the highest, and with nitrogen can put it further. Its conduction edge passes over up to as many empty levels that are spread over fewer than ten atoms.", "run_times": ["r²SCAN and HSE06 on the channel's crystal in our DFT code (4 atoms): 11 s on 16 vCPUs (Intel Xeon).", "melt, quench and vibrations of the glass with PET-MAD, 6 runs (115 atoms): 2,037 to 2,309 s each on 4 vCPUs (AMD EPYC).", "r²SCAN relaxation of the glass in our DFT code, 6 runs (115 atoms): 289 to 580 s each on 16 vCPUs (Intel Xeon).", "levels of the glass in our DFT code, once with HSE06 and twice with dielectric-dependent PBE0, 6 runs (115 atoms): 316 to 948 s each on 16 vCPUs (Intel Xeon).", "melt and quench of the insulator on the channel with PET-MAD, 10 runs (295 atoms): 845 to 1,666 s each on 16 vCPUs (AMD EPYC, Intel Xeon).", "r²SCAN relaxation of the stack in our DFT code, 10 runs (385 atoms): 523 to 1,460 s each on 16 vCPUs (Intel Xeon)."]}